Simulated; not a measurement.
{"formula": "(NH4)2Pd(C2O4)2·2H2O", "space_group": "P2_1/c", "property": "spin–orbit splittings at the band edges", "method": {"name": "r²SCAN with spin–orbit coupling", "program": "dft", "known_error": "In our tests on 11 semiconductors with no atom heavier than tellurium, r²SCAN's split-off energies were typically 5% under the measured ones (in Carrier and Wei, arXiv:cond-mat/0403409), while its gaps are usually too narrow, and its spin splittings have had only one test against measurement (Sakano et al., arXiv:1205.3005)."}, "notes": ["The bands, and so the gap, were made self-consistent with spin–orbit coupling, with no atom moved.", "The crystal has an inversion, which with time reversal keeps every level twofold, so no band's spins are split.", "Coordinates of k are in the reciprocal axes of the conventional cell.", "The remaining notes are on the crystal's structure and ground state.", "In a crystal of molecules, the gap in r²SCAN+rVV10 was typically 35 to 45% narrower than by G₀W₀ in our tests."], "structure": {"cell": {"a": 6.561, "b": 13.879, "c": 6.019, "beta": 107.75}, "sites": [["N", "4e", 0.4286, 0.1502, 0.0203], ["H", "4e", -0.0189, 0.2641, 0.4865], ["H", "4e", 0.1127, 0.1742, 0.4672], ["H", "4e", 0.3009, 0.1885, 0.0443], ["H", "4e", 0.3801, 0.11, 0.8701], ["H", "4e", 0.4604, 0.7009, 0.4889], ["H", "4e", 0.5028, 0.6061, 0.3398], ["Pd", "2a", 0, 0, 0], ["C", "4e", 0.2502, 0.5094, 0.962], ["C", "4e", 0.2672, 0.6091, 0.8559], ["O", "4e", 0.1048, 0.2264, 0.5722], ["O", "4e", 0.1322, 0.0531, 0.3228], ["O", "4e", 0.1704, 0.6176, 0.6352], ["O", "4e", 0.3488, 0.006, 0.6681], ["O", "4e", 0.3708, 0.6726, 0.9813]], "relaxed_in": "r²SCAN+rVV10", "starting_structure": "a measured one from the Crystallography Open Database"}, "values": {"r²SCAN_gap_without_the_coupling_eV": 2.75, "r²SCAN_gap_with_the_coupling_eV": 2.7, "valence_top_at": "Γ", "conduction_bottom_at": "near k = (0.42, 0, 0.17)", "valence_spin_splitting_meV": 0, "valence_spin_splitting_coefficient_α_eV_Å": 0, "conduction_spin_splitting_meV": 0, "conduction_spin_splitting_coefficient_α_eV_Å": 0}, "ground_state": {"method": "r²SCAN+rVV10", "program": "dft", "energy_above_hull_meV_per_atom": 79, "magnetic_order": "none"}, "notes_on_the_results": {"notes": ["Without the coupling, neither edge is a threefold level that lies clear of the other bands, so no split-off energy is given.", "The remaining notes are on the crystal's structure and ground state.", "Its volume ends 7% smaller than in the measured structure from which it began. The calculation leaves out thermal and zero-point expansion."]}, "run_times": {"this_property": ["r²SCAN single point, 2 runs (58 atoms): 13 s (80 k-points) and 14 s (18 k-points) on 16 vCPUs.", "r²SCAN single point with band energies, 2 runs (58 atoms, 18 k-points): 12 s (bands at 37 k-points) and 16 s (bands at 56 k-points) on 16 vCPUs (AMD EPYC).", "r²SCAN+SOC single point with band energies (58 atoms, 18 k-points, with a search for the band edges over many further k-points): 22 s on 16 vCPUs (AMD EPYC).", "Together these used 21 vCPU-minutes."]}}